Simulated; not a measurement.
{"material": "amorphous B₆₄Si₁₉Al₁₇ oxynitride with 5% N", "nominal_atomic_percent": {"Al": 6.65, "B": 25.04, "N": 3.04, "O": 57.83, "Si": 7.43}, "how_its_cells_were_made": "The learned potential PET-MAD-S 1.6 cooled 6 melts of about 100 atoms (starting temperature 3000 to 4100 K) at 83 to 110 K/ps, with its pressure corrected to DFT's, to 45% of their starting temperature, and then to 300 K in a few ps. VASP, in r²SCAN+rVV10 without spin, then relaxed each glass's atoms and volume at 0 K. Springs kept the hot anions from pairing. So fast a quench leaves more disorder than a real glass has, and the composition may really crystallise or unmix.", "caution": "Some of these results are doubtful; see the notes after them.", "cell": "Number 6 of 6. One cell's values scatter about the glass's.", "atoms_in_the_cell": {"Al": 7, "B": 26, "N": 3, "O": 59, "Si": 7}, "structure": {"method": "A learned potential's quench, last relaxed in r²SCAN+rVV10 by our DFT code.", "cubic_cell_side_angstrom": 10.75, "positions_angstrom": {"Al": [[8.76, 4.85, 10.27], [4.42, 3.01, 2.83], [3.99, 0.98, 8.25], [1.31, 9.96, 0.78], [10.18, 0.99, 2.72], [5.45, 6.45, 6.73], [9.57, 7.89, 9.57]], "B": [[9.34, 9.5, 1.3], [1.92, 3.21, 2.99], [3.34, 5.33, 8.9], [2.29, 5.09, 0.3], [1.44, 7.11, 1.52], [8.05, 6.37, 5.54], [3.85, 8.01, 4.88], [4.1, 9.41, 6.78], [9.22, 1.21, 7.41], [9.18, 4.76, 2.09], [0.92, 8.79, 6.27], [5.15, 1.15, 10.68], [6.13, 9.6, 8.1], [5.15, 4.01, 5.34], [5.96, 7.39, 1.35], [3.8, 0.56, 1.82], [1.9, 0.11, 6.64], [5.63, 9.06, 3.27], [1.29, 1.64, 4.72], [7.77, 10.24, 3.17], [9.99, 5.35, 4.26], [4.41, 3.66, 7.48], [1.46, 7.79, 9.89], [1.34, 2.74, 0.58], [2.23, 7.29, 7.9], [8.87, 0.23, 5.26]], "N": [[4.84, 10.09, 7.76], [0.61, 1.82, 10.47], [4.86, 4.65, 6.48]], "O": [[1.99, 3.8, 0.03], [1.42, 7.65, 6.89], [8.17, 9.72, 2.0], [6.91, 4.98, 10.58], [7.98, 1.2, 7.98], [5.45, 3.53, 1.54], [8.39, 6.44, 9.4], [8.78, 7.24, 6.31], [10.1, 4.64, 3.1], [2.74, 10.55, 1.45], [8.67, 0.37, 3.84], [2.2, 0.7, 8.11], [6.26, 7.53, 0.01], [0.58, 8.58, 4.97], [4.52, 8.78, 4.01], [1.02, 7.58, 2.7], [3.77, 1.4, 2.89], [0.37, 7.09, 9.54], [4.37, 8.01, 6.25], [10.5, 10.23, 1.7], [5.04, 0.55, 1.15], [6.58, 9.94, 3.75], [4.5, 2.34, 7.27], [1.23, 2.55, 1.94], [5.75, 8.52, 2.04], [6.82, 9.99, 9.23], [1.56, 2.93, 4.28], [10.37, 1.21, 8.12], [9.39, 8.55, 0.39], [5.84, 6.38, 8.42], [3.0, 9.93, 6.21], [0.38, 5.95, 4.75], [6.69, 6.41, 5.53], [7.85, 4.42, 2.25], [0.82, 10.08, 9.85], [5.38, 3.39, 4.28], [3.94, 4.15, 8.69], [2.82, 7.19, 4.58], [1.68, 5.81, 1.3], [3.1, 5.76, 10.19], [8.85, 0.62, 10.35], [9.25, 1.28, 6.01], [9.6, 5.3, 0.92], [2.45, 8.08, 9.02], [8.6, 9.75, 5.74], [1.62, 8.12, 0.54], [9.25, 8.92, 8.23], [9.41, 2.09, 1.63], [5.9, 6.16, 1.94], [9.06, 3.22, 9.92], [2.99, 3.99, 2.75], [8.74, 5.46, 4.79], [1.87, 1.28, 5.88], [6.39, 1.58, 10.19], [0.76, 10.02, 6.81], [6.77, 8.69, 7.27], [2.9, 6.09, 7.83], [4.05, 1.32, 9.93], [0.48, 0.82, 4.03]], "Si": [[6.48, 4.7, 1.47], [0.85, 0.75, 9.09], [6.74, 6.42, 9.71], [8.37, 8.67, 6.93], [9.65, 1.99, 0.04], [7.51, 0.68, 9.46], [1.21, 7.25, 4.29]]}}, "density": {"method": "The volume that VASP's r²SCAN+rVV10 gave after the learned potential's quench.", "known_error": "It was 4% from the measured density (root mean square) in 45 oxide glasses and dense films.", "g_per_cm3": 2.21}, "thermal_conductivity": {"method": "Calculated by the harmonic theory of Allen and Feldman, in r²SCAN+rVV10 without spin, by our plane-wave PAW DFT code. That relaxed the cell's atoms again at its volume, to 0.003 eV/Å, and found its force constants by perturbation theory, at 500 eV and Γ. They were interpolated to 4×4×4 wavevectors, with the long-ranged forces of the Born charges. A mode's diffusivity sums its couplings to the others by the heat flux, and we gave that sum's delta function a Gaussian's standard deviation of 1.9 meV, which is four spacings of the lower half of the modes. The modes have Bose–Einstein statistics, and the structure is frozen at every temperature. Anharmonicity, the long free paths of sound waves, any electrons' heat and a film's interfaces are left out.", "known_error": "It usually reads low, and it failed its check on films. For about 55 bulk oxide glasses at room temperature, it gave a median 0.8 of the measured value, and 0.65 to 1.1 for eight in ten. About a quarter of those were measured as diffusivities, which we multiplied by our own heat capacities. For 19 oxide and nitride films the median was 0.8 too, but that range was 0.5 to 1.6, and it predicted the changes between one laboratory's films no better than assuming none. In–Zn and In–Ga–Zn oxides read 0.45 to 0.75, and no oxide of Hf or Zr could be checked. Other temperatures are nearly unchecked, and the cold values can be much lower still, as Si₃N₄'s was at 100 K.", "at_300_k_w_per_m_k": 0.749, "along_x_y_and_z_at_300_k_w_per_m_k": [0.705, 0.603, 0.94], "by_temperature_w_per_m_k": {"100 K": 0.357, "150 K": 0.495, "200 K": 0.6, "250 K": 0.683, "300 K": 0.749, "400 K": 0.849, "500 K": 0.918, "600 K": 0.967}}, "dielectric_response": {"method": "Perturbation theory in r²SCAN+rVV10 by our DFT code, on a shifted 2×2×2 mesh, with the ions' part from the harmonic modes at Γ. One soft mode can dominate that part in a cell.", "known_error": "These weren't themselves checked against measurements. In 356 oxide cells both constants were a median 2% above those of a method in VASP, whose static constant erred by about 25% against measured oxides. That one was 1.6 to 1.8 times too high for five of nine films with much La or Zr, and only 0.4 to 0.6 of the four highest measured constants, those of Nb₂O₅, SrTa₂O₆, LaLuO₃ and a bismuth borate.", "electronic_dielectric_constant": 2.36, "static_dielectric_constant": 4.94, "mean_born_charges_e": {"Al": 2.76, "B": 2.25, "N": -1.89, "O": -1.6, "Si": 3.19}}, "notes_on_the_results": {"caution": ["In this cell, as last relaxed in r²SCAN+rVV10 by our DFT code, boron has only two neighbours within 2 Å at 1 of 26 sites. The learned potential's fast quench often leaves such atoms, which a real glass needn't have. In r²SCAN+rVV10, cells with them typically have a harmonic mode at 1,800 to 2,100 cm⁻¹, which cells without them lack."]}, "run_times": ["r²SCAN+rVV10 relaxation, perturbation theory with a field and Allen–Feldman sums in our DFT code (102 atoms): 346 s on 16 vCPUs (AMD EPYC)."]}